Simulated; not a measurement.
{"formula": "Ba2Ru4Ge3As", "space_group": "Amm2", "property": "orbital make-up of the electronic states", "method": {"name": "r²SCAN, with Löwdin's projections of the states", "program": "our DFT code", "known_error": "In our tests on 61 crystals, our DFT code and VASP agreed within 0.05 eV on a centre and 1 point on a share nine times in ten, but another choice of orbitals often changes a share by 10 to 60% of itself, and typically moves a centre by 0.1 eV, or by 0.3 for an early metal's d and 0.7 for a metal's p."}, "notes": ["Our DFT code projects the states on free atoms' orbitals, made orthogonal by Löwdin's method, and our own script averages over energy, so counts and shares are approximate.", "A shell's centre is the mean energy of the middle 80% of its filled states, over all its element's atoms, and its marks are the means around their 10% and 90% points. Its count includes its share of the bonds, so a formally empty shell has one too.", "Energies are from the Fermi level, and states are counted down to −12 eV, or −17 for Ba 5p, Ge 4s, Ge 4p, As 4s and As 4p. A shell may have gaps between its marks, so its centre is a mean and needn't be a level. Weight in a distant band can pull a mark far out, and the centre too.", "Densities of states are of both spins, and are converged to about 5%, except beside narrow peaks and in dips. Those at the Fermi level are averaged over about 0.1 eV, so beside a steep edge they take in its tail.", "The rest of the states lies in shells that aren't named, such as most elements' outer s, or in no orbital, as between the atoms. Most metals' empty p shells aren't projected on, so their neighbours' counts and shares take in part of that weight.", "The empty d shell of Ba is projected on for the shares, and not for the counts.", "The d shell of Ba is wide enough to take in part of the neighbours' states, so its weight at the Fermi level can be too high.", "These states are calculated without spin–orbit coupling, which would split Ba 5p."], "values": {"filled_shells": {"Ba 5p": {"electrons_per_atom": 6.0, "centre_eV": -13.37, "lower_mark_eV": -13.7, "upper_mark_eV": -12.5}, "Ru 4d": {"electrons_per_atom": 7.6, "centre_eV": -2.11, "lower_mark_eV": -4.6, "upper_mark_eV": -0.6}, "Ge 4s": {"electrons_per_atom": 1.5, "centre_eV": -8.85, "lower_mark_eV": -9.5, "upper_mark_eV": -5.5}, "Ge 4p": {"electrons_per_atom": 2.9, "centre_eV": -2.99, "lower_mark_eV": -5.0, "upper_mark_eV": -1.2}, "As 4s": {"electrons_per_atom": 1.6, "centre_eV": -11.57, "lower_mark_eV": -12.5, "upper_mark_eV": -7.9}, "As 4p": {"electrons_per_atom": 3.6, "centre_eV": -3.93, "lower_mark_eV": -5.0, "upper_mark_eV": -1.6}}, "states_at_the_fermi_level_per_eV_per_atom": 0.52, "mean_states_per_eV_per_atom_in_ranges_from_the_fermi_level": {"−1.5 to 0 eV": 0.99, "−0.3 to 0 eV": 0.53, "0 to 0.3 eV": 0.4, "0 to 1.5 eV": 0.39}, "shares_at_the_fermi_level_percent": {"Ru 4d": 57, "Ba 5d": 15, "Ge 4p": 15, "As 4p": 4, "Ge 4s": 3, "As 4s": 1, "the rest": 5}, "states_at_the_fermi_level_per_eV_per_atom_of_its_element": {"Ba 5d": 0.4, "Ru 4d": 0.75, "Ge 4s": 0.05, "Ge 4p": 0.25, "As 4s": 0.036, "As 4p": 0.24}}, "structure": {"cell": {"a": 6.119, "b": 6.128, "c": 11.303}, "sites": [["Ba", "2a", 0, 0, 0], ["Ba", "2b", 0.5, 0, 0.5028], ["Ru", "8f", 0.251, 0.2448, 0.2499], ["Ge", "2a", 0, 0, 0.3517], ["Ge", "2a", 0, 0, 0.6578], ["Ge", "2b", 0.5, 0, 0.8408], ["As", "2b", 0.5, 0, 0.1512]], "relaxed_in": "r²SCAN", "starting_structure": "a calculated one, made by putting other elements into a structure from the Materials Project or the Crystallography Open Database and relaxing it with the learned potential PET-OMat"}, "ground_state": {"method": "r²SCAN", "program": "our DFT code", "energy_above_hull_meV_per_atom": 19, "magnetic_order": "none"}, "notes_on_the_results": {"notes": ["Within 1.5 eV of the Fermi level the density of states, per eV and atom and averaged over about 0.1 eV, is highest (1.54) at −1.30 eV. It stays above half of that from −1.83 to −0.48 eV, which reaches beyond those 1.5 eV. Within 1.5 eV of the Fermi level it is lowest (0.26) at +0.60 eV."]}, "run_times": {"this_property": ["Our DFT code, r²SCAN single point with density of states, 2 runs (10 atoms, 294 k-points, 1,584-point k-mesh for the density of states): 58 to 61 s each on 16 vCPUs (AMD EPYC).", "Of these, the runs added for the analysis of the shells (methods run: r²SCAN) used 16 vCPU-minutes.", "Of these, the runs added for the analysis of the Fermi level (methods run: r²SCAN) used 15 vCPU-minutes.", "A calculation may also rest on runs that weren't added for it."]}}